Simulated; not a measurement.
{"formula": "ZnFeO(PO4)", "space_group": "Cc", "property": "effective masses", "method": {"name": "r²SCAN+U without spin–orbit coupling or phonons, as the bare bands' conductivity masses, averaged over each edge's carriers at 300 K", "program": "The DFT code and BoltzTraP2 26.3.1"}, "notes": ["A carrier's mass is the harmonic mean over directions.", "The distance to the next band is the least at one k-point, among the states within 0.1 eV of the edge.", "The moments are held in their order, which a real crystal may have lost at 300 K. Another order, even of nearly the same energy, can halve or double a heavy mass.", "Values are capped at 50 mₑ. A heavier mass is only rough, and the interpolation's noise can make it far too light.", "These masses can depend strongly on the U, and with the same U two codes differed by a quarter in one of our tests. Real carriers in such a crystal may hop as small polarons, which are left out.", "The remaining notes are on the crystal's structure and ground state.", "In our tests on oxides, the gap in r²SCAN with a U missed measured ones by 0.5 eV on average, and was about as often too wide as too narrow.", "r²SCAN+U can choose the wrong magnetic order, or give one to a crystal that really has none."], "caution": "Some of these results are doubtful; see the notes after them.", "values": {"electron_mass_mₑ": "over 50", "electron_masses_by_direction_mₑ": {"along b": 46, "along [101]": 50, "at 4° from [10−1]": "over 50"}, "electron_density_of_states_mass_mₑ": 23, "effective_density_of_conduction_states_at_300_K_per_cm3": 2.8e+21, "distance_to_the_next_conduction_band_of_its_spin_eV": 0.0, "hole_mass_mₑ": 2.0, "hole_masses_by_direction_mₑ": {"along c": 0.86, "along b": 5.3, "normal to the bc plane": 7.8}, "hole_density_of_states_mass_mₑ": 4.7, "effective_density_of_valence_states_at_300_K_per_cm3": 2.6e+20, "distance_to_the_next_valence_band_of_its_spin_eV": 0.0}, "structure": {"cell": {"a": 7.364, "b": 8.032, "c": 7.07, "beta": 117.69}, "sites": [["Zn", "4a", 0, 0.188, 0], ["Fe", "4a", 0.002, 0.495, 0.2713], ["P", "4a", 0.0026, 0.1402, 0.5211], ["O", "4a", 0.0026, 0.4178, 0.02], ["O", "4a", 0.0229, 0.2494, 0.355], ["O", "4a", 0.1828, 0.0135, 0.6232], ["O", "4a", 0.3208, 0.4847, 0.9152], ["O", "4a", 0.4831, 0.2532, 0.1913]], "relaxed_in": "r²SCAN+U (U = 2.5 eV on Fe)", "starting_structure": "a calculated one from the Materials Project"}, "ground_state": {"method": "r²SCAN+U", "program": "dft", "energy_above_hull_meV_per_atom": 38, "magnetic_order": "antiferromagnetic"}, "notes_on_the_results": {"notes": ["Electrons: 46.3 mₑ along b, 49.8 along [101] and 680 at 4° from [10−1], with a harmonic mean of 70. Their density-of-states mass, with all bands and valleys, is 23.0 mₑ. At the edge's own wavevector, the next band of its spin lies 0.07 eV higher. Among the states within 0.1 eV of the edge, that vertical distance falls to zero.", "The magnetic cell is twice as large as the crystal's primitive cell. That folds the bands, so the next band can be the same one, brought from another wavevector.", "The remaining notes are on the crystal's structure and ground state.", "The crystal's relaxation began in space group P1 with 16 atoms in the primitive cell, and ended within 0.03 Å of the higher symmetry of space group Cc."], "on_the_method": {"known_error": "We have no test on magnets or on bands as narrow as its electrons', whose masses depend strongly on the functional and the U, and whose real carriers often hop as small polarons."}}, "run_times": {"this_property": ["r²SCAN+U single point with band energies, 5 runs (32 atoms, 120 k-points, spin-polarised): from 98 s (bands at 92 k-points) to 5.7 min (bands at 320 k-points) on 16 vCPUs (AMD EPYC), summing to 19 min.", "BoltzTraP2, band interpolation and Boltzmann transport (32 atoms, 20 bands, 611 irreducible k-points): 15 s on 4 vCPUs (AMD EPYC).", "Together these used 5.1 vCPU-hours."]}}